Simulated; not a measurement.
{"formula": "Ba2BS6", "space_group": "P2_1/c", "property": "surface energy and band edges", "of": {"face": "(0 1 1)", "terminations": ["BaS, with 2 S at 0.26 Å beneath it as cut", "Ba, with Ba at 0.21 Å and S at 0.32 Å beneath it as cut"]}, "method": {"name": "r²SCAN+rVV10 on a slab", "program": "dft"}, "notes": ["The slab's two sides differ, so its energy and stress are their means, and any pair of numbers is in the order of the terminations.", "The slab is bare and stoichiometric. A learned potential (PET-OMat) chose its cut.", "The remaining notes are on the crystal's structure and ground state.", "The gap in r²SCAN+rVV10 is typically 20 to 30% too narrow, by our tests."], "caution": "Some of these results are doubtful; see the notes after them.", "structure": {"cell": {"a": 9.151, "b": 13.025, "c": 16.758, "beta": 115.18}, "sites": [["Ba", "4e", 0.0018, 0.2134, 0.2229], ["Ba", "4e", 0.1779, 0.0285, 0.6255], ["Ba", "4e", 0.3285, 0.5272, 0.6587], ["Ba", "4e", 0.4644, 0.2504, 0.5105], ["B", "4e", 0.2151, 0.0163, 0.4182], ["B", "4e", 0.4016, 0.2489, 0.7422], ["S", "4e", 0.0405, 0.5576, 0.7135], ["S", "4e", 0.0971, 0.0991, 0.9157], ["S", "4e", 0.1064, 0.1303, 0.4251], ["S", "4e", 0.1913, 0.6102, 0.9521], ["S", "4e", 0.2159, 0.64, 0.4791], ["S", "4e", 0.2564, 0.2172, 0.1326], ["S", "4e", 0.2929, 0.0023, 0.9592], ["S", "4e", 0.344, 0.62, 0.2975], ["S", "4e", 0.3499, 0.1621, 0.8101], ["S", "4e", 0.359, 0.0553, 0.3741], ["S", "4e", 0.3875, 0.7085, 0.2057], ["S", "4e", 0.4793, 0.5718, 0.8591]], "relaxed_in": "r²SCAN+rVV10", "starting_structure": "a measured one from the Crystallography Open Database", "slab": {"atoms": 216, "thickness_A": 29.6, "surface_cell": {"a": 9.15, "b": 20.09, "gamma": 95.8}}}, "values": {"mean_surface_energy_J_per_m2": null, "ionisation_energy_eV": null, "electron_affinity_eV": null}, "ground_state": {"method": "r²SCAN+rVV10", "program": "dft", "energy_above_hull_meV_per_atom": 6, "magnetic_order": "none"}, "notes_on_the_results": {"notes": ["As cut, the slab has an electric field inside, from a polar cut or from charge that passes between its sides, and it wasn't relaxed. Another termination of this face needn't have one. Such a field tilts a slab's levels, and makes its energy depend on its thickness. So its figures are unreliable, and none is given as a value.", "The cut breaks 14.8 Ba–S (3.10 to 3.66 Å) and 0.5 S–S (2.06 Å) bonds per nm², besides 1.6 Ba–S (3.78 to 4.00 Å) contacts, for the two new faces together."], "on_the_method": {"known_error": "None applies, since it gives no value."}}, "run_times": {"this_property": ["The learned potential PET-OMat, first guess at the structure, which DFT may not use (72 atoms): 16 s on 4 vCPUs (AMD EPYC).", "The learned potential PET-OMat, screening and relaxations of candidate slabs, 6 runs: from 10 s (at most 128 atoms) to 16 min (at most 200 atoms, 10 faces) on 16 vCPUs (AMD EPYC), summing to 34 min.", "r²SCAN+rVV10 relaxation in a fixed cell, 5 runs (cell with vacuum): from 61 s (72 atoms, 4 k-points, 8 steps) to 7.3 min (144 atoms, 2 k-points, 30 steps) on 16 vCPUs (AMD EPYC), summing to 16 min.", "r²SCAN+rVV10 single point, 12 runs: from 15 s (72 atoms, 9 k-points) to 3.8 min (216 atoms, 3 k-points, cell with vacuum) on 16 vCPUs (AMD EPYC), summing to 18 min.", "r²SCAN+rVV10 single point, 2 runs (216 atoms, 18 k-points, cell with vacuum): 8.9 to 10 min each on 32 vCPUs (AMD EPYC).", "r²SCAN+rVV10 single point with band energies, 4 runs: from 16 s (72 atoms, 4 k-points, bands at 1 k-point) to 7.2 min (216 atoms, 3 k-points, bands at 10 k-points, cell with vacuum) on 16 vCPUs (AMD EPYC), summing to 12 min.", "HSE06 single point with band energies (72 atoms, 4 k-points, bands at 2 k-points): 76 s on 32 vCPUs (AMD EPYC).", "HSE06 single point (72 atoms, 2 k-points, cell with vacuum): 74 s on 16 vCPUs (AMD EPYC).", "Together these used 33 vCPU-hours.", "These runs were for 5 cuts of its faces together."]}}